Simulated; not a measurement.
{"formula": "CsMgNpF6", "space_group": "Imma", "property": "band gap", "method": {"name": "HSE06, without phonons or spin–orbit coupling", "program": "dft", "known_error": "We have no test on such magnets, and in our tests on four magnetic dioxides of actinides HSE06 missed the measured gap by 0.3 eV on average."}, "notes": ["Spin–orbit coupling, which is left out, splits a partly filled f shell, and may change this gap markedly.", "The remaining notes are on the crystal's structure and ground state.", "A partly filled 5f shell has several states in r²SCAN, and a calculation can end in one that is up to 0.1 eV per atom above the lowest, with another gap and another ranking of the magnetic orders.", "The ground state's moments on neptunium are the spins alone, without the orbital moments that spin–orbit coupling brings. The real moments on neptunium, and their order, may be quite different, or they may vanish.", "r²SCAN puts the filled 5f levels of neptunium too high and the empty ones too low, so the real gap may be much wider than r²SCAN's, as it was by 1.5 to 2 eV in our tests of three dioxides.", "r²SCAN can choose the wrong magnetic order, or give one to a crystal that really has none."], "structure": {"cell": {"a": 7.426, "b": 8.046, "c": 10.238}, "sites": [["Cs", "4e", 0, 0.25, 0.5887], ["Mg", "4c", 0.25, 0.25, 0.25], ["Np", "4a", 0, 0, 0], ["F", "4e", 0, 0.25, 0.1806], ["F", "4e", 0, 0.25, 0.8829], ["F", "16j", 0.2337, 0.0714, 0.3835]], "relaxed_in": "r²SCAN", "starting_structure": "a calculated one from the Alexandria database"}, "values": {"band_gap_eV": 3.84, "gap_type": "direct", "valence_top_at": "Γ", "conduction_bottom_at": "Γ", "least_direct_gap_eV": 3.84, "band_gap_with_spin_orbit_eV": null}, "ground_state": {"method": "r²SCAN", "program": "dft", "energy_above_hull_meV_per_atom": 68, "band_gap_eV": 1.93, "band_gap_with_spin_orbit_eV": 1.71, "magnetic_order": "antiferromagnetic"}, "notes_on_the_results": {"notes": ["HSE06 with spin–orbit coupling isn't set up here for magnets. The change that the coupling makes in r²SCAN would leave a gap of 3.62 eV, but what it does to this partly filled shell there needn't hold in HSE06."]}, "run_times": {"this_property": ["HSE06 single point with band energies, 2 runs (18 atoms, 3×3×3 k-mesh, spin-polarised): 5.9 min (bands at 7 k-points) and 10 min (bands at 5 k-points) on 16 vCPUs (Intel Xeon).", "PBEsol+U single point, 2 runs (18 atoms, 2×2×2 k-mesh, spin-polarised): 17 s to 2.1 min each on 4 vCPUs (Intel Xeon).", "PBEsol+U search for the lowest filling of the orbitals (18 atoms, 2×2×2 k-mesh, spin-polarised, light settings): 77 s on 4 vCPUs (Intel Xeon).", "Together these used 4.6 vCPU-hours."]}}